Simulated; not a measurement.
{"material": "amorphous Ti₈₈Nb₁₂ oxide", "nominal_atomic_percent": {"Nb": 3.92, "O": 67.32, "Ti": 28.76}, "how_its_cells_were_made": "The learned potential PET-MAD-S 1.6 cooled 6 melts of about 101 atoms (starting temperature 2700 to 3100 K) at 59 to 68 K/ps, with its pressure corrected to DFT's, to 45% of their starting temperature, and then to 300 K in a few ps. VASP, in r²SCAN+rVV10 without spin, then relaxed each glass's atoms and volume at 0 K. Springs kept the hot anions from pairing. So fast a quench leaves more disorder than a real glass has, and the composition may really crystallise or unmix.", "cell": "Number 6 of 6. One cell's values scatter about the glass's.", "atoms_in_the_cell": {"Nb": 4, "O": 68, "Ti": 29}, "structure": {"method": "A learned potential's quench, last relaxed in r²SCAN+rVV10 by our DFT code.", "cubic_cell_side_angstrom": 10.742, "positions_angstrom": {"Nb": [[7.07, 6.27, 8.7], [6.47, 9.72, 5.76], [0.45, 6.92, 9.77], [0.42, 3.58, 0.74]], "O": [[9.52, 3.05, 1.51], [7.76, 9.79, 7.07], [5.66, 10.46, 10.19], [1.76, 4.49, 4.96], [7.94, 1.51, 2.26], [4.9, 0.09, 5.19], [8.12, 10.03, 1.01], [1.16, 9.19, 1.52], [6.7, 6.11, 3.6], [1.33, 10.22, 4.51], [7.98, 4.62, 8.5], [9.64, 10.22, 3.08], [0.74, 3.27, 7.21], [4.76, 5.08, 5.0], [10.29, 0.38, 0.48], [5.5, 10.39, 7.58], [2.94, 6.98, 5.37], [0.9, 1.53, 2.46], [6.56, 3.64, 2.63], [3.86, 8.92, 0.77], [7.27, 2.99, 10.68], [3.68, 1.83, 8.4], [5.2, 5.11, 1.15], [9.91, 8.15, 10.69], [4.7, 2.02, 0.62], [4.03, 4.02, 9.52], [8.0, 0.77, 9.5], [3.77, 7.2, 7.83], [5.58, 5.31, 7.66], [1.54, 8.49, 9.5], [9.67, 2.64, 9.87], [7.71, 3.21, 4.99], [9.98, 6.7, 8.48], [0.21, 5.3, 0.12], [0.61, 0.43, 8.13], [1.31, 2.72, 9.76], [2.93, 6.53, 10.7], [5.61, 8.01, 5.93], [5.83, 10.6, 2.25], [9.14, 7.56, 4.92], [10.69, 5.79, 6.0], [3.44, 0.64, 2.57], [2.54, 1.95, 4.57], [2.42, 3.15, 1.01], [3.51, 9.04, 3.65], [1.64, 5.78, 8.53], [0.12, 8.64, 6.78], [4.0, 6.53, 2.69], [7.52, 0.49, 4.83], [9.03, 2.19, 7.43], [7.86, 6.19, 10.49], [6.28, 2.56, 8.09], [10.23, 0.56, 5.72], [3.91, 3.6, 3.24], [4.55, 2.51, 6.17], [2.85, 0.44, 10.62], [7.85, 6.99, 7.19], [0.98, 6.86, 3.36], [7.32, 8.41, 9.4], [8.88, 7.82, 2.1], [3.27, 4.56, 6.94], [6.26, 7.79, 1.31], [9.75, 2.29, 4.14], [0.88, 4.23, 2.52], [5.3, 6.63, 9.82], [2.73, 10.59, 6.48], [9.24, 5.04, 3.49], [7.1, 8.97, 3.97]], "Ti": [[10.08, 9.47, 1.34], [5.27, 5.11, 3.2], [1.37, 4.88, 6.87], [5.87, 3.42, 0.95], [6.95, 10.15, 8.88], [2.61, 2.24, 2.67], [7.53, 10.54, 2.78], [3.44, 3.62, 5.07], [7.99, 7.37, 3.59], [4.67, 7.02, 0.81], [8.75, 1.34, 0.49], [3.21, 10.65, 4.32], [9.68, 7.24, 6.6], [3.11, 2.32, 10.15], [4.78, 3.53, 7.8], [8.42, 3.41, 3.28], [7.92, 2.87, 8.85], [2.24, 9.46, 0.12], [4.5, 6.6, 6.32], [2.72, 7.43, 3.68], [8.62, 1.78, 5.61], [0.79, 10.27, 6.5], [0.04, 2.09, 8.41], [4.2, 0.77, 6.96], [3.56, 5.92, 9.13], [0.05, 0.66, 3.81], [0.32, 5.29, 3.9], [7.87, 7.85, 0.42], [4.69, 0.02, 0.88]]}}, "density": {"method": "The volume that VASP's r²SCAN+rVV10 gave after the learned potential's quench.", "known_error": "It was 4% from the measured density (root mean square) in 45 oxide glasses and dense films.", "g_per_cm3": 3.82}, "thermal_conductivity": {"method": "Calculated by the harmonic theory of Allen and Feldman, in r²SCAN+rVV10 without spin, by our plane-wave PAW DFT code. That relaxed the cell's atoms again at its volume, to 0.003 eV/Å, and found its force constants by perturbation theory, at 500 eV and Γ. They were interpolated to 4×4×4 wavevectors, with the long-ranged forces of the Born charges. A mode's diffusivity sums its couplings to the others by the heat flux, and we gave that sum's delta function a Gaussian's standard deviation of 1.2 meV, which is four spacings of the lower half of the modes. The modes have Bose–Einstein statistics, and the structure is frozen at every temperature. Anharmonicity, the long free paths of sound waves, any electrons' heat and a film's interfaces are left out.", "known_error": "It usually reads low, and it failed its check on films. For about 55 bulk oxide glasses at room temperature, it gave a median 0.8 of the measured value, and 0.65 to 1.1 for eight in ten. About a quarter of those were measured as diffusivities, which we multiplied by our own heat capacities. For 19 oxide and nitride films the median was 0.8 too, but that range was 0.5 to 1.6, and it predicted the changes between one laboratory's films no better than assuming none. In–Zn and In–Ga–Zn oxides read 0.45 to 0.75, and no oxide of Hf or Zr could be checked. Other temperatures are nearly unchecked, and the cold values can be much lower still, as Si₃N₄'s was at 100 K.", "cautions": ["Some of these results are doubtful; see the notes after them."], "at_300_k_w_per_m_k": 1.05, "along_x_y_and_z_at_300_k_w_per_m_k": [1.04, 1.01, 1.11], "by_temperature_w_per_m_k": {"100 K": 0.499, "150 K": 0.71, "200 K": 0.863, "250 K": 0.974, "300 K": 1.05, "400 K": 1.16, "500 K": 1.22, "600 K": 1.25}, "notes_on_the_results": {"cautions": ["In this cell, some interpolated modes away from Γ are imaginary, and are left out.", "In this cell, halving or doubling the Gaussian changes the value at 100 K by 10%."]}}, "dielectric_response": {"method": "Perturbation theory in r²SCAN+rVV10 by our DFT code, on a shifted 2×2×2 mesh, with the ions' part from the harmonic modes at Γ. One soft mode can dominate that part in a cell.", "known_error": "These weren't themselves checked against measurements. In 356 oxide cells both constants were a median 2% above those of a method in VASP, whose static constant erred by about 25% against measured oxides. That one was 1.6 to 1.8 times too high for five of nine films with much La or Zr, and only 0.4 to 0.6 of the four highest measured constants, those of Nb₂O₅, SrTa₂O₆, LaLuO₃ and a bismuth borate.", "electronic_dielectric_constant": 5.16, "static_dielectric_constant": 25.5, "mean_born_charges_e": {"Nb": 6.67, "O": -2.63, "Ti": 5.25}}, "run_times": ["r²SCAN+rVV10 relaxation, perturbation theory with a field and Allen–Feldman sums in our DFT code (101 atoms): 524 s on 16 vCPUs (AMD EPYC)."]}